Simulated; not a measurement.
{"formula": "Sc4AuCSb", "space_group": "Cmcm", "property": "Mössbauer parameters", "of": {"nucleus": "121Sb"}, "method": {"name": "r²SCAN", "program": "dft", "known_error": "In our tests its isomer shifts missed 16 measured ones by 0.5 mm/s on average, and its quadrupole couplings missed 83 measured ones of various elements, three of them Sb's, by 10% in the median."}, "notes": ["The parameters are for atoms at rest. Velocities are for the γ ray of 37.13 keV. The coupling is eQVzz, for the ground level's tabulated quadrupole moment Q of −543 mb (Stone, IAEA, INDC(NDS)-0833, 2021).", "The isomer shift is against InSb, from the density at the nucleus by a straight line that is fitted to the measured shifts of 16 sites. In our tests that line put InSb itself at +0.47 mm/s, and not at zero. How well it ranks similar crystals hasn't been tested.", "Spin–orbit coupling is left out, which can move the gradients at and beside Au and Sb. In our tests it moved some heavy elements' by next to nothing, and Bi's in Bi₂Se₃ by over half."], "values": {"sites": {"Sb": {"isomer_shift_mm_per_s": 1.67, "quadrupole_coupling_mm_per_s": 3.45, "Vzz_1e21_V_per_m2": -7.88, "asymmetry": 0.02, "Vzz_axis": "along b (towards a neighbouring Sc)"}}}, "structure": {"cell": {"a": 6.32, "b": 14.214, "c": 6.273}, "sites": [["Sc", "4c", 0, 0.0803, 0.25], ["Sc", "4c", 0, 0.4054, 0.25], ["Sc", "8d", 0.25, 0.25, 0], ["Au", "4c", 0, 0.8848, 0.25], ["C", "4c", 0, 0.2478, 0.25], ["Sb", "4c", 0, 0.6087, 0.25]], "relaxed_in": "r²SCAN", "starting_structure": "a calculated one from the Alexandria database"}, "ground_state": {"method": "r²SCAN", "program": "dft", "energy_above_hull_meV_per_atom": 35, "magnetic_order": "none"}, "notes_on_the_results": {"notes": ["By Löwdin's projections, Sb's valence shell holds 1.57 s and 4.15 p electrons, of which the p orbital along the axis of Vzz holds 1.41 electrons, and the two across it 1.37 each on average. These counts move charge from anions to cations, so they compare only between sites with like neighbours, and to about 0.03 electron. In our tests an imbalance of under 0.2 electron followed the gradient poorly. In a few test crystals an s electron was worth about −19 mm/s of shift, and a p electron +1."]}, "run_times": {"this_property": ["r²SCAN single point with electric field gradients, 2 runs (14 atoms): 10 s (320 k-points) and 21 s (720 k-points) on 16 vCPUs (AMD EPYC).", "r²SCAN single point (14 atoms, 320 k-points): 17 s on 16 vCPUs (AMD EPYC).", "Together these used 13 vCPU-minutes."]}}